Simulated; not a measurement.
{"formula": "Y6MgRu2", "space_group": "Immm", "property": "relaxed structure and formation energy", "method": {"name": "r²SCAN", "program": "dft", "known_error": "On alloys and other crystals with few anions or none in our tests, it missed measured formation enthalpies by 0.05 eV per atom and volumes by 1.5% on average. Its competing phases and elements may have used any of our builds. Put on one zero, their energies agreed within 0.13 meV per atom in nine of ten, but about one magnetic run in fifty ended in another state."}, "notes": ["A learned potential took the relaxation's first steps, and DFT finished it. No distortion of lower symmetry was looked for, except any that an order of spins or orbitals brings, so the crystal may be unstable against one.", "The hull is built from a list of measured and predicted phases of these elements, in the same method. Most of those were relaxed by a learned potential and then loosely by DFT, which in a few left the potential's cell as it was.", "In our tests the cohesive energies of 22 transition metals missed by 0.4 eV per atom on average, and a compound carries its elements' errors in proportion.", "The states at the Fermi level are averaged over about 0.1 eV.", "A label such as Y1 counts that element's sites, in the structure's order.", "The formation energy is relative to hcp Y (ferromagnetic in r²SCAN, unlike the real metal; the moments lower that metal by about 40 meV per Y atom), hcp Mg and hcp Ru.", "Our list of phases has no other structure of this formula, so none was compared."], "structure": {"cell": {"a": 9.423, "b": 9.711, "c": 10.444}, "sites": [["Y", "8l", 0, 0.2041, 0.2387], ["Y", "8m", 0.3166, 0, 0.3254], ["Y", "8n", 0.285, 0.1829, 0], ["Mg", "2a", 0, 0, 0], ["Mg", "2c", 0.5, 0.5, 0], ["Ru", "4g", 0, 0.3178, 0], ["Ru", "4j", 0.5, 0, 0.1227]], "relaxed_in": "r²SCAN", "before_relaxation": {"source": "a calculated one from the Alexandria database", "space_group": "Immm", "cell": {"a": 9.444, "b": 9.633, "c": 10.519}, "sites": [["Y", "8l", 0, 0.2037, 0.2403], ["Y", "8m", 0.3149, 0, 0.326], ["Y", "8n", 0.2842, 0.1832, 0], ["Mg", "2a", 0, 0, 0], ["Mg", "2c", 0.5, 0.5, 0], ["Ru", "4g", 0, 0.3179, 0], ["Ru", "4j", 0.5, 0, 0.1239]]}}, "values": {"formation_energy_eV_per_atom": -0.246, "energy_above_hull_meV_per_atom": 30, "cohesive_energy_eV_per_atom": 4.58, "band_gap_eV": 0.0, "states_at_fermi_level_per_eV_per_atom": 0.87, "unenhanced_sommerfeld_coefficient_mJ_per_K2_per_mol_of_atoms": 2.05, "density_g_per_cm3": 5.28, "volume_Å3_per_atom": 26.55, "magnetic_order": "none", "dimensions_of_bonding": 3, "is_polar": false, "nearest_neighbours_Å": {"Ru–Ru": 2.56, "Y–Ru": 2.73, "Mg–Ru": 3.09, "Y–Mg": 3.19}, "neighbours": {"Y1": "2 Ru at 2.73 and 3.22 Å, 2 Mg at 3.19 and 3.37 Å and 8 Y at 3.42 to 3.69 Å", "Y2": "3 Ru (1 at 2.73 and 2 at 3.07 Å), 10 Y at 3.42 to 3.85 Å and 1 Mg at 3.50 Å", "Y3": "3 Ru (2 at 2.98 and 1 at 2.99 Å), 2 Mg at 3.22 and 3.69 Å and 9 Y at 3.55 to 3.85 Å", "Mg1": "2 Ru at 3.09 Å and 8 Y (4 at 3.19 and 4 at 3.22 Å)", "Mg2": "12 Y (4 at 3.37, 4 at 3.50 and 4 at 3.69 Å) [icosahedron]", "Ru1": "8 Y (2 at 2.73, 2 at 2.99 and 4 at 3.07 Å) and 1 Mg at 3.09 Å", "Ru2": "1 Ru at 2.56 Å and 8 Y (2 at 2.73, 4 at 2.98 and 2 at 3.22 Å)"}, "lowest_mixture_of_other_formulas": [{"formula": "Y5Ru2", "space_group": "C2/c", "share_of_atoms": 0.778, "formation_energy_eV_per_atom": -0.323, "structure_is_from": "the Materials Project"}, {"formula": "YMg", "space_group": "Pm-3m", "share_of_atoms": 0.222, "formation_energy_eV_per_atom": -0.112, "structure_is_from": "the Materials Project"}], "energy_above_that_mixture_meV_per_atom": 30}, "notes_on_the_results": {"notes": ["No lower state came from starting with parallel or opposed spins."]}, "run_times": {"relaxation_and_ground_state": ["The learned potential PET-MAD, first guess at the structure, which DFT may not use (18 atoms): 7 s on 4 vCPUs (AMD EPYC).", "r²SCAN single point, 3 runs (18 atoms): from 18 s (4×4×4 k-mesh, light settings) to 70 s (3×3×3 k-mesh, spin-polarised) on 4 vCPUs (Intel Xeon), summing to 1.8 min.", "r²SCAN single point, 18 runs: from 13 s to 50 s (both of those: 18 atoms, 4×4×4 k-mesh, spin-polarised, light settings) on 16 vCPUs, summing to 8.6 min.", "r²SCAN relaxation (18 atoms, 96 k-points, 5 steps): 15 s on 16 vCPUs (Intel Xeon).", "r²SCAN single point with band energies (18 atoms, 96 k-points, bands at 107 k-points): 44 s on 16 vCPUs (Intel Xeon).", "Together these used 2.7 vCPU-hours."]}}